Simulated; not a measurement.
{"formula": "BaCo2(PO4)2", "space_group": "R-3", "property": "surface energy and band edges", "of": {"face": "(0 0 0 1)", "termination": "Co, with 3 O at 1.14 Å beneath it as cut"}, "method": {"name": "r²SCAN+U (U = 2.3 eV on Co) on a slab, with HSE06 for the band edges that are marked so", "program": "dft", "known_error": "Magnets with a gap are untested, and on ten faces of other crystals ionisation energies were on average 0.8 eV too low in r²SCAN and 0.4 eV off in HSE06, and up to 1.7 and 1.1 too low. No slab in those tests had a U."}, "notes": ["The slab was started in the crystal's magnetic order, and no other was tried at the face.", "The moments are sizes, for each element's outermost atoms, however deep those lie. Each is within a sphere whose radius is about 0.4 of its atom's shortest bond, so a change in that bond at the face changes the value by that alone.", "The cut parts a slightly buckled plane of atoms, and a face that ends in the whole plane can have very different values.", "The cut breaks 29.3 Co–O (2.11 Å) bonds per nm², for the two new faces together.", "The slab is bare and stoichiometric. A learned potential (PET-OMat) chose its cut and starting positions, from which r²SCAN+U relaxed it, with its middle held. A reconstruction may have been missed.", "The remaining notes are on the crystal's structure and ground state.", "In our tests on oxides, the gap in r²SCAN with a U missed measured ones by 0.5 eV on average, and was about as often too wide as too narrow.", "r²SCAN+U can choose the wrong magnetic order, or give one to a crystal that really has none."], "caution": "Some of these results are doubtful; see the notes after them.", "values": {"surface_energy_J_per_m2": 0.98, "ionisation_energy_eV": 6.58, "electron_affinity_eV": 3.72, "ionisation_energy_hse06_eV": 7.04, "electron_affinity_hse06_eV": 3.08, "gap_at_face_eV": 2.86, "tensile_surface_stress_averaged_over_directions_N_per_m": -1.3, "outer_atoms_move_out_from_slab_middle_A": {"Co": -0.66}, "moment_within_spheres_of_topmost_atoms_μB": {"Co": 2.44}, "their_moment_within_spheres_in_the_crystal_μB": {"Co": 2.63}}, "structure": {"cell": {"a": 4.86, "c": 23.264}, "sites": [["Ba", "3a", 0, 0, 0], ["Co", "6c", 0, 0, 0.1703], ["P", "6c", 0, 0, 0.4256], ["O", "6c", 0, 0, 0.3605], ["O", "18f", 0.0116, 0.309, 0.5526]], "relaxed_in": "r²SCAN+U (U = 2.3 eV on Co)", "starting_structure": "a measured one from the Crystallography Open Database", "slab": {"atoms": 39, "thickness_A": 23.3, "surface_cell": {"a": 4.86, "b": 4.86, "gamma": 120.0}}}, "ground_state": {"method": "r²SCAN+U", "program": "dft", "energy_above_hull_meV_per_atom": 0, "magnetic_order": "ferromagnetic", "kind_of_order_is_decided_in_this_method": false}, "notes_on_the_results": {"notes": ["Those differ slightly, which adds to the error of any difference between the runs, and can by itself fail a check.", "Relaxing moves O atoms by up to 1.6 Å, so the values are of a face that has rearranged, and may no longer end as it was cut.", "In HSE06 the crystal and the slab may have their open shells in different states, so its band edges are less sure.", "In the slab's middle, the orbitals that have a U started from the crystal's own filling. Near its faces they went on from a thinner slab's, which had started from that too. The free atoms were slightly shaken. Some or all of the outer Co ions ended in another filling than the crystal's. The outer ions' other fillings weren't searched, and one may lie lower.", "Another cut of this face gives 0.71 J/m².", "The remaining notes are on the crystal's structure and ground state.", "The magnetic order is undecided, since the lowest states are too close to rank with confidence."]}, "run_times": {"this_property": ["The learned potential PET-OMat, first guess at the structure, which DFT may not use (13 atoms): 9 s on 4 vCPUs (AMD EPYC).", "The learned potential PET-OMat, screening and relaxations of candidate slabs, 4 runs: from 74 s (at most 96 atoms, 1 face) to 5.4 min (at most 96 atoms, 12 faces) on 16 vCPUs (AMD EPYC), summing to 13 min.", "r²SCAN+U relaxation in a fixed cell, 12 runs (spin-polarised): from 31 s (13 atoms, 100 k-points, 5 steps) to 7.1 min (78 atoms, 8 k-points, cell with vacuum, 7 steps) on 16 vCPUs, summing to 24 min.", "r²SCAN+U single point, 3 runs (13 atoms, spin-polarised): from 20 s (80 k-points) to 26 s (100 k-points) on 4 vCPUs (Intel Xeon), summing to 72 s.", "r²SCAN+U single point, 13 runs (spin-polarised): from 16 s (26 atoms, 25 k-points, cell with vacuum) to 2.6 min (78 atoms, 10 k-points, cell with vacuum) on 16 vCPUs, summing to 14 min.", "r²SCAN+U single point with band energies, 4 runs (spin-polarised, cell with vacuum): from 84 s (39 atoms, 25 k-points, bands at 38 k-points) to 8.8 min (78 atoms, 15 k-points, bands at 29 k-points) on 16 vCPUs, summing to 24 min.", "r²SCAN+U single point with band energies (13 atoms, 49 k-points, bands at 1 k-point, spin-polarised): 8 s on 4 vCPUs (Intel Xeon).", "HSE06 single point with band energies (13 atoms, 49 k-points, bands at 2 k-points, spin-polarised): 70 s on 16 vCPUs (AMD EPYC).", "PBEsol+U single point (13 atoms, 25 k-points, spin-polarised): 7 s on 4 vCPUs (Intel Xeon).", "PBEsol+U search for the lowest filling of the orbitals (13 atoms, 25 k-points, spin-polarised, light settings): 2.1 min on 4 vCPUs (Intel Xeon).", "PBEsol+U single point, 3 runs (13 atoms, 25 k-points, spin-polarised): 5 to 26 s each on 4 vCPUs (Intel Xeon), summing to 48 s.", "HSE06 single point with band energies (13 atoms, 49 k-points, bands at 2 k-points, spin-polarised): 46 s on 16 vCPUs (Intel Xeon).", "HSE06 single point, 3 runs (spin-polarised, cell with vacuum): from 33 min (26 atoms, 9 k-points) to 2.3 h (52 atoms, 6 k-points) on 16 vCPUs, summing to 4.1 h.", "HSE06 single point, unfinished (52 atoms, 6 k-points, spin-polarised, cell with vacuum): 5.0 h on 16 vCPUs (Intel Xeon).", "Together these used 167 vCPU-hours.", "These runs were for 4 cuts of its faces together."]}}